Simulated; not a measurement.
{"formula": "CaLaAlO4", "space_group": "I4mm", "property": "band gap under pressure", "method": {"name": "r²SCAN, from cells of slightly less and more volume with the shape and atoms relaxed, at 0 K", "program": "dft", "known_error": "In our tests of r²SCAN on nine mostly stiff crystals without moments, the gap's dE/d ln V was on average 1.0 eV from the measured one and its dE/dP 7 meV per GPa, though a soft crystal's error per GPa can be many times that."}, "notes": ["The remaining notes are on the crystal's structure and ground state.", "The gap in r²SCAN is typically 20 to 30% too narrow, by our tests."], "caution": "Some of these results are doubtful; see the notes after them.", "structure": {"cell": {"a": 3.701, "c": 12.346}, "sites": [["Ca", "2a", 0, 0, 0], ["La", "2a", 0, 0, 0.2844], ["Al", "2a", 0, 0, 0.6285], ["O", "2a", 0, 0, 0.4765], ["O", "2a", 0, 0, 0.8103], ["O", "4b", 0, 0.5, 0.1407]], "relaxed_in": "r²SCAN", "starting_structure": "a calculated one, made by putting other elements into a structure from the Materials Project or the Crystallography Open Database and relaxing it with the learned potential PET-OMat"}, "values": {"gap_slope_with_pressure_meV_per_GPa": -2.1, "gap_slope_with_log_volume_eV": 0.35, "least_direct_gap_slope_with_log_volume_eV": 0.34, "hydrostatic_bulk_modulus_GPa": 169}, "ground_state": {"method": "r²SCAN", "program": "dft", "energy_above_hull_meV_per_atom": 29, "band_gap_eV": 3.45, "magnetic_order": "none"}, "notes_on_the_results": {"notes": ["With 2% less and more volume (steps of 0.02 in ln V), and the shape and atoms relaxed, the pressure changes by +3.52 and −3.22 GPa, which is a bulk modulus of 169 GPa. Each 1% of volume changes a by 0.31% and c by 0.38%.", "The r²SCAN gap changes by −7 meV when squeezed and by +7 meV when stretched, so dE/d ln V is 0.35 eV and dE/dP is −2.1 meV per GPa.", "The least direct gap changes by −8 meV when squeezed and by +6 meV when stretched, so its dE/d ln V is 0.34 eV and its dE/dP is −2.0 meV per GPa.", "A slope of under 1 eV in the volume is within the method's error, so even its sign is unsure."]}, "run_times": {"this_property": ["r²SCAN relaxation in a fixed cell, 3 runs (7 atoms, 512 k-points): from 12 s (4 steps) to 43 s (5 steps) on 4 vCPUs, summing to 69 s.", "r²SCAN relaxation in a fixed cell, 4 runs (7 atoms, 512 k-points): from 14 s (3 steps) to 17 s (4 steps) on 4 vCPUs (AMD EPYC), summing to 61 s.", "r²SCAN single point with band energies, 3 runs (7 atoms, 100 k-points, bands at 49 k-points): 7 to 8 s each on 4 vCPUs (AMD EPYC), summing to 23 s.", "Together these used 10 vCPU-minutes."]}}